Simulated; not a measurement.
{"subject": "Diffusion of one Au adatom on Cu(100) under 1.5% of biaxial tension", "series": ["Adatoms on Cu(100) under 1.5% of biaxial tension, in which the adatom changes", "Au adatoms on Cu(100), under strain, in which the biaxial strain changes"], "substrate": "The cell has Cu₈₀ and one adatom, in 10.22 × 10.22 Å at 90°, and is 22.6 Å high. It was cut from the fcc crystal (a = 3.561 Å in r²SCAN+rVV10), with close-packed rows along x, and its lowest 32 atoms are held. The clean slab was relaxed in each semilocal method, also from one random shake, which found nothing lower by over 0.02 eV. No other reconstruction was tried, whatever the real face does.", "method": {"r²SCAN+rVV10": "Plane-wave PAW in the DFT code, with a cutoff of 450 eV (the middle of a smooth one), 3 × 3 k-points centred on Γ, Gaussian smearing of 0.15 eV extrapolated to zero, and a dipole correction. Sites and saddles were run without spin, unless a test of each found a lower magnetic state. Each site and saddle is converged to 0.03 eV/Å on DFT's own forces, and each saddle's DFT curvature along its path is negative or nearly zero, unless a doubt says otherwise. Forces had an SCF tolerance of 1e-6 eV an atom, which is looser than the default. Each energy had the default, and the program's search for lower electronic states.", "PBEsol": "Converged in the same way at its own lattice constant (+0.1%), with a cutoff of 420 eV. Its points began at r²SCAN+rVV10's, and it had no search of its own for other sites or paths.", "RPBE": "Converged in the same way at its own lattice constant (+3.2%), with a cutoff of 420 eV. Its points began at r²SCAN+rVV10's, and it had no search of its own for other sites or paths.", "search": "The learned potential PET-MAD-S v1.6.0 and then PET-OMAD-S v1.0.0, corrected to this case's 17 r²SCAN+rVV10 points, proposed the structures. From 5 unlike places it found 1 site and traced 1 path between sites, and 2 exchanges with one surface atom, of which DFT followed the lowest if it came within about 0.6 eV of the hops. Every energy here is DFT's, but which sites a saddle joins, and the stability of each point in other directions, rest on that corrected potential.", "left_out": "The energies have no zero-point or thermal part, and no spin–orbit coupling. The cell is neutral, and the surface has no defects but those named."}, "known_errors": ["No measurement on a strained, capped, alloyed or partly covered metal was compared. Against 87 measured barriers on flat faces, mostly of metals, r²SCAN+rVV10's median error is 26% (0.08 eV), more often too high than too low, which misses our mark of 20%. Between cases that share an adatom or a substrate and differ by over 0.1 eV, it has the right order in 169 of 186 pairs, with a mean error of 47% of the mean difference. The measurements have errors too, and those of different laboratories sometimes differ severalfold. On the 67 that all three have, the median errors are 25% in r²SCAN+rVV10, 26% in PBEsol and 19% in RPBE.", "Against 26 measured adsorption energies of metal atoms, nearly all on metals, r²SCAN+rVV10's median error is 26% (0.53 eV; always guessing the measured median gives 15%), and it binds too strongly in 21. That misses our mark of 10%.", "A harder search from other starts, begun on another potential, was made for 24 random cases of this sort. It changed none of 31 barriers by over 0.03 eV, and 2 more had a value in only one of the searches. Rearranged structures are only met by chance, and it met one over 0.1 eV below the usual search's lowest in 1 of those cases. In one its lowest site was 1.6 eV (20%) higher.", "In 15 random cases on flat metals, two more layers with a finer k-mesh and more vacuum changed barriers by a mean of 0.01 eV (2% of their mean size) and at most 0.03 eV, and adsorption energies by a mean of 0.04 eV (1% or less of their mean size) and at most 0.14 eV. In 1 case the larger cell gave no barrier. In one more the two cells' lowest sites were unlike structures, 2.8 eV apart.", "In 11 random cases on flat metals, a wider cell changed barriers by a mean of 0.01 eV (3% of their mean size) and at most 0.07 eV, and adsorption energies by a mean of 0.04 eV (1% of their mean size) and at most 0.11 eV. In one more the two cells' lowest sites were unlike structures, 1.1 eV apart."], "meanings": "An adsorption energy is from the clean slab and the free atom, and is negative where the atom binds. A barrier for hopping is the highest saddle on the lowest route that was found from the adatom's lowest site to a copy of it, less that site's energy. A structure counts as rearranged, and not as a site, if an atom of the slab has left its place, or if the adatom lies over 2 Å below where it would touch the slab from above (by covalent radii). In an exchange the adatom takes a surface atom's place, and that atom becomes the adatom. Its barrier also counts from the lowest site.", "energies_eV": {"barrier for hopping, in the easiest direction": {"r²SCAN+rVV10": 0.636, "PBEsol": 0.649, "RPBE": 0.493}, "barrier for exchange with a surface atom": {"r²SCAN+rVV10": 0.793, "PBEsol": 0.794, "RPBE": 0.708}, "adsorption energy": {"r²SCAN+rVV10": -3.808, "PBEsol": -3.681, "RPBE": -2.688}}, "agreement_between_methods": ["The barrier for hopping spans 0.156 eV among these 3 methods, or 26% of their mean size.", "The adsorption energy spans 1.120 eV among these 3 methods, or 33% of their mean size.", "Of the easiest hop and exchange, the easiest hop is lower in r²SCAN+rVV10, PBEsol and RPBE.", "They agree on the sign of each energy that more than one of them gives."], "rates_per_second": {"about": "At 25, 100, 250 and 400 °C, for crossing one copy of that saddle from the site that its barrier counts from, by transition-state theory with no tunnelling or recrossing. Every method takes r²SCAN+rVV10's prefactors, which treat the adatom alone, on a held slab, as a quantum harmonic oscillator. The prefactors haven't been checked against measurements, and an error of 0.1 eV in a barrier changes a rate 49-fold at 25 °C and 5.6-fold at 400 °C.", "hopping, in the easiest direction": {"prefactor": "2.1e12, 2.1e12, 2.1e12, 2.1e12 (from vibrations of 2.2, 2.2 and 3.2 THz at the site, and 2.1 and 3.5 THz across the saddle)", "r²SCAN+rVV10": "3.7e1, 5.4e3, 1.6e6, 3.6e7", "PBEsol": "2.3e1, 3.6e3, 1.2e6, 2.9e7", "RPBE": "9.8e3, 4.6e5, 3.7e7, 4.3e8", "fastest_over_slowest": "4.3e2, 1.3e2, 32, 15"}, "exchange with a surface atom": {"prefactor": "2.1e12, 2.1e12, 2.1e12, 2.1e12 (assumed to be that for hopping in the easiest direction, so these rates may be tenfold off or more)", "r²SCAN+rVV10": "8.3e-2, 4.1e1, 4.8e4, 2.4e6", "PBEsol": "8.0e-2, 4.0e1, 4.7e4, 2.4e6", "RPBE": "2.3e0, 5.8e2, 3.2e5, 1.1e7", "fastest_over_slowest": "28, 15, 6.7, 4.4"}}, "routes_in_r²SCAN+rVV10": {"barrier for hopping, in the easiest direction": "Routes of this height span the whole plane. On the corrected potential one of them has 1 move, of 2.6 Å, and advances by (2.6, 0.0) Å.", "barrier for exchange with a surface atom": "On the corrected potential the Cu atom that is pushed out ends 3.9 Å from where the adatom was."}, "sites_and_saddles_in_r²SCAN+rVV10": {"lowest site": {"place": "a fourfold hollow", "nearest_neighbours_A": "4 Cu at 2.53", "height_over_the_clean_slab's_outermost_atom_A": 1.75, "most_displaced_atom_of_the_slab": "Cu, by 0.07 Å", "adatom's_Bader_charge_e": -0.4, "adatom's_Hirshfeld_moment_muB": 0.0, "change_in_the_work_function_eV": 0.0, "atoms_around_the_adatom_A": "Au 0.00 0.00 0.00; Cu -1.32 1.31 -1.71; Cu 1.32 1.31 -1.71; Cu -1.32 -1.32 -1.71; Cu 1.32 -1.32 -1.71; Cu 0.00 -0.01 -3.45"}, "saddle of the hop": {"energy_over_the_lowest_site_eV": 0.636, "place": "a bridge", "nearest_neighbours_A": "2 Cu at 2.43", "height_over_the_clean_slab's_outermost_atom_A": 1.99, "most_displaced_atom_of_the_slab": "Cu, by 0.08 Å", "adatom's_Bader_charge_e": -0.37, "adatom's_Hirshfeld_moment_muB": 0.0, "change_in_the_work_function_eV": 0.04, "adatom's_rough_share_of_the_motion_along_the_path": 0.94, "atoms_around_the_adatom_A": "Au 0.00 0.00 0.00; Cu 1.35 0.00 -2.02; Cu -1.35 0.00 -2.02; Cu -1.27 2.54 -1.95; Cu -1.27 -2.54 -1.95; Cu 1.28 -2.54 -1.95; Cu 1.28 2.54 -1.96; Cu 0.00 1.28 -3.71; Cu 0.00 -1.28 -3.71"}, "saddle of the exchange": {"energy_over_the_lowest_site_eV": 0.793, "nearest_neighbours_A": "2 Cu at 2.43, 1 Cu at 2.44, 1 Cu at 2.70, 1 Cu at 2.80", "height_over_the_clean_slab's_outermost_atom_A": 1.11, "most_displaced_atom_of_the_slab": "Cu, by 1.71 Å, with its neighbours 2 Cu at 2.30, 1 Au at 2.44, 1 Cu at 2.44, 1 Cu at 2.65 Å", "adatom's_Bader_charge_e": -0.45, "adatom's_Hirshfeld_moment_muB": 0.0, "change_in_the_work_function_eV": 0.12, "adatom's_rough_share_of_the_motion_along_the_path": 0.49, "atoms_around_the_adatom_A": "Au 0.00 0.00 0.00; Cu -0.88 1.97 -1.11; Cu 1.97 -0.88 -1.11; Cu -1.72 -1.72 -0.07; Cu 1.76 1.76 -1.05; Cu 0.47 0.47 -2.72; Cu -2.06 0.54 -2.78; Cu 0.54 -2.06 -2.78; Cu -0.66 -3.46 -1.13; Cu -3.46 -0.66 -1.13; Cu -1.99 -1.99 -2.69; Cu 1.84 -3.38 -1.13; Cu -3.38 1.84 -1.13; Cu 3.05 0.51 -2.81; Cu 0.51 3.05 -2.81"}, "end of the exchange": {"nearest_neighbours_A": "1 Cu at 2.50, 1 Cu at 2.58, 1 Cu at 2.59, 1 Cu at 2.61, 2 Cu at 2.67, 2 Cu at 2.69, 1 Cu at 2.73", "height_over_the_clean_slab's_outermost_atom_A": 0.27, "most_displaced_atom_of_the_slab": "Cu, by 2.58 Å, with its neighbours 1 Cu at 2.34, 2 Cu at 2.42, 1 Au at 2.50 Å", "place": "in the place of the atom that it pushed out", "adatom's_Bader_charge_e": -0.51, "adatom's_Hirshfeld_moment_muB": 0.0, "change_in_the_work_function_eV": -0.11, "atoms_around_the_adatom_A": "Au 0.00 0.00 0.00; Cu -1.48 -1.49 1.35; Cu -0.06 2.57 -0.25; Cu 2.57 -0.06 -0.25; Cu 1.23 1.23 -1.95; Cu -1.35 1.22 -1.95; Cu 1.22 -1.34 -1.95; Cu -2.68 -0.07 -0.21; Cu -0.07 -2.68 -0.21; Cu -1.35 -1.35 -1.96; Cu 2.50 2.50 -0.27; Cu 2.50 -2.63 -0.27; Cu -2.63 2.50 -0.27; Cu -0.06 -0.06 -3.70; Cu -2.68 -2.68 -0.27"}}, "clean_surface": {"work_function_eV": {"r²SCAN+rVV10": 4.57, "PBEsol": 4.61, "RPBE": 4.29}, "top_layer's_d_band_centre_from_the_Fermi_level_eV": {"r²SCAN+rVV10": {"Cu": -2.47}}}, "free_atom": {"moment_muB": {"r²SCAN+rVV10": 1.0, "PBEsol": 1.0, "RPBE": 1.0}}, "run_times": ["r²SCAN+rVV10 relaxation of a bulk metal in the DFT code (1 atoms): 8 s on 8 vCPUs (AMD EPYC).", "r²SCAN+rVV10 relaxation of a clean slab (80 atoms): 384 s on 16 vCPUs (AMD EPYC).", "search for sites and paths on the learned potential PET-MAD-S v1.6.0 (81 atoms): 111 s on 8 vCPUs (Intel Xeon).", "r²SCAN+rVV10 single points that steer the search in the DFT code, 2 runs (81 atoms): 136 to 137 s each on 16 vCPUs (AMD EPYC).", "search for sites and paths on the learned potential PET-OMAD-S v1.0.0, corrected to the DFT points so far, 2 runs (81 atoms): 134 to 171 s each on 8 vCPUs (AMD EPYC).", "r²SCAN+rVV10 points that settle a minimum, and its search for lower states, in the DFT code, 2 runs (81 atoms): 590 to 1,007 s each on 16 vCPUs (Intel Xeon).", "r²SCAN+rVV10 points that settle a saddle, and its search for lower states, in the DFT code, 2 runs (81 atoms): 746 to 1,566 s each on 16 vCPUs (Intel Xeon).", "r²SCAN+rVV10 single point of a clean slab, with the search for lower states, in the DFT code (80 atoms): 401 s on 16 vCPUs (AMD EPYC).", "r²SCAN+rVV10 states of a free atom in the DFT code (1 atoms): 21 s on 8 vCPUs (AMD EPYC).", "r²SCAN+rVV10 single points for the adatom's vibrations in the DFT code, 2 runs (81 atoms): 219 to 270 s each on 16 vCPUs (AMD EPYC, Intel Xeon).", "PBEsol relaxation of a bulk metal in the DFT code (1 atoms): 7 s on 8 vCPUs (AMD EPYC).", "PBEsol relaxation of a clean slab, 2 runs (80 atoms): 16 to 204 s each on 16 vCPUs (AMD EPYC).", "PBEsol single point of a clean slab, with the search for lower states, in the DFT code (80 atoms): 272 s on 16 vCPUs (AMD EPYC).", "PBEsol states of a free atom in the DFT code (1 atoms): 10 s on 8 vCPUs (AMD EPYC).", "PBEsol points that settle a minimum, and its search for lower states, in the DFT code (81 atoms): 232 s on 16 vCPUs (AMD EPYC).", "PBEsol points that settle a saddle, and its search for lower states, in the DFT code, 2 runs (81 atoms): 314 to 457 s each on 16 vCPUs (AMD EPYC, Intel Xeon).", "RPBE relaxation of a bulk metal in the DFT code (1 atoms): 6 s on 8 vCPUs (AMD EPYC).", "RPBE relaxation of a clean slab, 2 runs (80 atoms): 18 to 228 s each on 16 vCPUs (AMD EPYC).", "RPBE single point of a clean slab, with the search for lower states, in the DFT code (80 atoms): 239 s on 16 vCPUs (AMD EPYC).", "RPBE states of a free atom in the DFT code (1 atoms): 9 s on 8 vCPUs (AMD EPYC).", "RPBE points that settle a minimum, and its search for lower states, in the DFT code (81 atoms): 461 s on 16 vCPUs (AMD EPYC).", "RPBE points that settle a saddle, and its search for lower states, in the DFT code, 2 runs (81 atoms): 355 to 359 s each on 16 vCPUs (Intel Xeon)."]}